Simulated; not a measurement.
{"formula": "BaNiO2", "space_group": "Cmcm", "property": "spin–orbit splittings at the band edges", "method": {"name": "r²SCAN with spin–orbit coupling", "program": "dft", "known_error": "In our tests on 11 semiconductors with no atom heavier than tellurium, r²SCAN's split-off energies were typically 5% under the measured ones (in Carrier and Wei, arXiv:cond-mat/0403409), while its gaps are usually too narrow, and its spin splittings have had only one test against measurement (Sakano et al., arXiv:1205.3005)."}, "notes": ["The bands, and so the gap, were made self-consistent with spin–orbit coupling, with no atom moved.", "The crystal has an inversion, which with time reversal keeps every level twofold, so no band's spins are split.", "The remaining notes are on the crystal's structure and ground state.", "In a compound of low-spin Fe, Co or Ni without moments, the gap in r²SCAN+U can be too wide as well as too narrow."], "structure": {"cell": {"a": 5.73, "b": 9.231, "c": 4.749}, "sites": [["Ba", "4c", 0, 0.3456, 0.25], ["Ni", "4a", 0, 0, 0], ["O", "8g", 0.2196, 0.0804, 0.25]], "relaxed_in": "r²SCAN+U (U = 2.4 eV on Ni)", "starting_structure": "a calculated one from the Materials Project"}, "values": {"r²SCAN_gap_without_the_coupling_eV": 0.8, "r²SCAN_gap_with_the_coupling_eV": 0.8, "valence_top_at": "Γ", "conduction_bottom_at": "Γ", "valence_spin_splitting_meV": 0, "valence_spin_splitting_coefficient_α_eV_Å": 0, "conduction_spin_splitting_meV": 0, "conduction_spin_splitting_coefficient_α_eV_Å": 0}, "ground_state": {"method": "r²SCAN+U", "program": "dft", "energy_above_hull_meV_per_atom": 22, "magnetic_order": "none"}, "notes_on_the_results": {"notes": ["Without the coupling, neither edge is a threefold level that lies clear of the other bands, so no split-off energy is given."]}, "run_times": {"this_property": ["r²SCAN single point, 2 runs (8 atoms): 7 s (72 k-points) and 17 s (300 k-points) on 4 vCPUs.", "r²SCAN single point with band energies, 2 runs (8 atoms, 216 k-points): 13 s (bands at 4 k-points) and 26 s (bands at 173 k-points) on 4 vCPUs (Intel Xeon).", "r²SCAN+SOC single point with band energies (8 atoms, 120 k-points, with a search for the band edges): 81 s on 16 vCPUs (AMD EPYC).", "Together these used 26 vCPU-minutes."]}}